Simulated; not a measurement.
{"material": "amorphous As₈Se₆₄Te₂₈", "family": "selector and phase-change alloys", "design": {"base": "Se", "second": "Te", "second_percent": 28, "third": "As", "third_percent": 8, "fourth": null, "fourth_percent": 0}, "nominal_atomic_percent": {"As": 8.0, "Se": 64.0, "Te": 28.0}, "method": "A learned potential (a NEP) made 4 melts of about 100 atoms at 1400 K. The DFT code then cooled them on r²SCAN+rVV10's own forces, from 1200 to 300 K at 14 K/ps under 0.3 GPa, at Γ, with large-core PAW datasets, a cutoff of 300 eV, a smearing of 0.15 eV, steps of 10 fs and a loose convergence of the electrons. It then relaxed the atoms and the volume at 0 K, with its usual datasets. The load was chosen to bring six trial glasses near their measured densities when a learned potential cooled them. So fast a quench leaves more disorder than a real glass has, and the composition may really crystallise or unmix. The DFT code calculated the cells in r²SCAN+rVV10 at Γ, without spin. A cell counts as relaxed if no force is over 0.15 eV/Å. A learned potential proposes how the ions follow a strain or a field, and directions in which it slides are pinned. That can leave one cell's modulus a fifth too high. The moduli are Voigt's averages, an upper bound. Neighbours are counted within 0.4 Å of the sum of their covalent radii but not across four-membered rings, and their means are over the atoms. The mean bond length averages each kind of bond's median. The formation energy is from the elements' crystals, in the same build and at the same cutoff but on their own k-meshes, with no correction. The electrons' responses are plain r²SCAN's. ε∞ and the Born charges are by perturbation theory, on a shifted 2×2×2 mesh. The spectrum is the DFT code's, of independent electrons on a 2×2×2 mesh, with the empty bands raised by HSE06's shift. Tauc's line is fitted where α is 100,000 to 400,000 per cm. The index is at 1550 nm, from that spectrum alone. The index leaves out the defects' absorption, below the Tauc gap or under 0.25 eV in r²SCAN. From that cut up to the foot of the range of Tauc's fit, or to 0.2 eV above the cut if that is higher, ε₂ is capped by a curve of Tauc's form, (1 − cut/E)², which is scaled to meet the spectrum there, so that ε₂ falls to zero with no step. That shape is a choice. The index's standard error holds the cut and the cap still. A nearly gapless cell's index can be a fifth from the others'. In plain r²SCAN the mean gap of the cells is 0.68 eV at Γ, but 0.52 eV on the spectrum's mesh, so a gap at Γ can overstate a cell's band gap.", "check_against_measurements": "None of these values has been checked against measurements.", "density_g_per_cm3": {"mean": 4.751, "standard_error": 0.042, "cells": 4}, "youngs_modulus_gpa": null, "refractive_index": {"mean": 3.124, "standard_error": 0.068, "cells": 4}, "static_dielectric_constant": {"mean": 14.435, "standard_error": 1.039, "cells": 4}, "tauc_gap_ev": {"mean": 1.153, "standard_error": 0.067, "cells": 4}, "mean_coordination": {"mean": 2.145, "standard_error": 0.019, "cells": 4}, "mean_bond_length_angstrom": {"mean": 2.496, "standard_error": 0.007, "cells": 4}, "formation_energy_ev_per_atom": {"mean": 0.061, "standard_error": 0.003, "cells": 4}, "reuss_lower_bound_on_youngs_modulus_gpa": null, "neighbours": {"As": {"Se": {"number": 2.562, "median_distance_angstrom": 2.423}, "Te": {"number": 0.438, "median_distance_angstrom": 2.654}}, "Se": {"As": {"number": 0.32, "median_distance_angstrom": 2.423}, "Se": {"number": 0.922, "median_distance_angstrom": 2.358}, "Te": {"number": 0.75, "median_distance_angstrom": 2.569}}, "Te": {"As": {"number": 0.125, "median_distance_angstrom": 2.654}, "Se": {"number": 1.714, "median_distance_angstrom": 2.569}, "Te": {"number": 0.411, "median_distance_angstrom": 2.766}}}, "spectrum": {"note": "Near and below the gap it includes the defect states that so fast a quench leaves. There one cell's transition can dominate, and so coarse a mesh can exaggerate it. Points that those lowest transitions dominate are left out.", "photon_energy_ev": [0.2, 1.2, 1.7, 2.2, 2.7, 3.2, 3.7, 4.2], "epsilon_2": [0.0, 1.682, 3.657, 7.393, 10.075, 10.909, 10.707, 9.344]}, "each_cells_hse06_gap_between_levels_at_gamma_ev": [1.401, 0.66, 0.924, 1.009], "hse06_shift_of_the_spectrum_ev": 0.426, "each_cells_refractive_index": [2.987, 3.038, 3.282, 3.181], "notes_on_the_results": {"why_null": "Values of youngs_modulus_gpa and reuss_lower_bound_on_youngs_modulus_gpa that aren't known to be sound are left out.", "remarks": ["HSE06's highest filled and lowest empty levels at Γ may be a defect's.", "HSE06's shift is how much further apart it puts the six levels on each side of the gap, on average, than r²SCAN does.", "Tauc's line is fitted to the cells' mean r²SCAN spectrum of independent electrons, raised by HSE06's shift, where α is 100,000 to 400,000 cm⁻¹.", "The cells that have a spectrum have a mean density of 4.751 g/cm³.", "The index depends on the place and the shape of its cut. With a linear ramp from 0.2 eV below the cut to 0.2 eV above it, in place of the cap, it would be 3.186."]}, "run_times": ["melt and quench on a learned NEP in LAMMPS, and an anneal on PET-MAD-S 1.6, of which only 4 hot melts are used here, 6 runs (100 atoms): 993 to 1,330 s each on 4 vCPUs (AMD EPYC).", "r²SCAN+rVV10 dynamics in the DFT code, for one of a quench's four stages, 16 runs (100 atoms): 171 to 332 s each on one H100.", "r²SCAN+rVV10 relaxation, 4 runs (100 atoms): 336 to 581 s each on 8 vCPUs (Intel Xeon).", "r²SCAN optical spectrum and HSE06 levels in the DFT code, 4 runs (100 atoms): 133 to 342 s each on 16 vCPUs (AMD EPYC, Intel Xeon).", "r²SCAN+rVV10 elastic constants in the DFT code, with the ions' moves proposed by the learned potential PET-MAD-S 1.6, 4 runs (100 atoms): 253 to 561 s each on 16 vCPUs (AMD EPYC, Intel Xeon).", "r²SCAN response to a field in the DFT code, 4 runs (100 atoms): 24 to 31 s each on one H100.", "r²SCAN+rVV10 force constants in the DFT code, along moves proposed by the learned potential PET-MAD-S 1.6, 4 runs (100 atoms): 154 to 215 s each on 16 vCPUs (AMD EPYC)."]}